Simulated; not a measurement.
{"film": "amorphous In–Ga–Zn oxide (In:Ga:Zn = 3:2:1)", "defect": "an oxygen vacancy", "method": "Plane-wave PAW DFT in VASP 6.6.1, with the potentials In_d, Ga_d_GW, Zn, O and H, at 450 eV, in a periodic amorphous cell of about 72 metal atoms, made self-consistent at the one k-point (¼, ¼, ¼). Each run begins with a rough one in PBEsol, which in a charged cell gives a BRMIX warning, as it starts from neutral atoms. Every run is a single point at a structure that r²SCAN relaxed in our DFT code, in a cell that a learned potential had quenched. A defect's structure is a minimum from a search about one site. It needn't be the lowest there, nor its charge the stable one. The cell has one defect for about 100 O, and a uniform background cancels any charge. Its O are matched to the perfect film's by the least movement, which also names any vacant site, and a distance from the defect is from the nearest of that site and its H. The O K edge is the absorption of X-rays by one O's 1s electron, in the dipole approximation, as the mean of three polarisations. The cell is made self-consistent, without spin, with a whole 1s electron or half of one taken from that O and from the cell, in the meta-GGA r²SCAN or LAK. With that density held, the empty levels are found at four special k-points. A line's energy is its level, plus the cost in total energy of the whole hole in the same functional, plus one constant for each method, which puts crystalline ZnO's highest peak at 537.6 eV, the median of seven published spectra, which span 1.1 eV. Lines are Gaussians, 1 eV wide at half height, and there are no vibrations or excitations of a second electron. Everything is for 528 to 548 eV. The edge is where the cross-section first reaches 0.25 Mb, the mean energy is weighted by it, and a peak is a maximum that stands out by 3% of the highest. An initial-state shift is the depth of r²SCAN's 1s level with no hole, less the mean in the perfect cell. For that, the levels of the half of the atoms that lie furthest from the defect are aligned with the perfect cell's. The O is the hydroxyl's, or at a vacancy the one within 4 Å whose level the vacancy changes most, up or down. It's compared with the O at the same site of the perfect film. A film's spectrum would be the mean over all its O. The initial-state shifts aren't corrected for the charged defect's periodic images or background. In, Ga and Zn count as bonded to O within 2.65, 2.35 and 2.5 Å, and to H within 2.45, 2.2 and 2.25, and H to O within 1.3.", "film's_making": "The film is modelled by 8 cubic, periodic and stoichiometric cells of 174 atoms, with no surface and no hydrogen of their own. A learned potential cooled each from a melt, at 10 K/ps from 1,900 to 700 K, at no pressure. r²SCAN relaxed the cells to zero pressure, though a cube keeps a shear stress of about 1 GPa, and aged them: it put a vacancy (neutral, and +2) or a proton at each O, or a hydride beside each metal atom, relaxed, undid that and relaxed again, and kept any form that was over 0.04 eV lower with no O–O or metal–metal bond. A wider search can still find lower ones. A sputtered or ALD film isn't made so, and its structure may differ.", "known_errors": "At three sites in r²SCAN with a whole hole, a 3×3×3 mesh in place of the four k-points changed the cross-section by 1% on average, and moved the edge and peaks by at most 0.1 eV, though a faint peak can come or go. No larger cell was tried, and no second code has repeated a spectrum.", "lab_check": "Six measured peaks of crystalline β-Ga₂O₃, In₂O₃ and Mg(OH)₂ were compared with our nearest ones. On the scale that we had fixed beforehand, from the highest peaks of ZnO and MgO, r²SCAN's with a whole hole were 1.0 eV off on average, or 30% of the peaks' spacing, which misses our bar of 15%. That matched different peaks of MgO, so after seeing the spectra we set the scale here on ZnO alone. On it the miss is 0.5 eV (15%) with a whole hole in either functional, which is no fresh test. Half a hole does as well on the oxides, but gives no separate first peak in the hydroxide. The heights weren't checked, and we found no measured spectrum of a film like these or of a defect.", "series": "O K edges: oxygen vacancies in amorphous In–Ga–Zn oxide (In:Ga:Zn = 3:2:1)", "cell": {"name": "cell 4, site 78", "atoms_with_no_defect": "In36 Ga24 Zn12 O102", "side_Å": 13.03, "film's_density_g/cm³": 6.15}, "charge": "+2", "metals_about_the_vacant_site_in_the_perfect_film": "InGa2Zn", "atoms_within_4_Å_of_the_defect_or_described_below,_by_their_numbers_in_this_cell,_xyz_in_Å": "the vacant site: 0.00 0.00 0.00; O 83: 0.22 2.14 0.70; In 27: 0.56 -0.54 -2.13; Ga 53: 1.64 0.95 1.28; Ga 51: -0.89 2.11 -0.79; O 97: -1.35 -1.27 -1.62; O 148: 0.56 1.51 -2.02; O 157: 2.24 -0.96 1.07; O 72: 0.43 0.35 2.64; O 125: -2.42 1.19 -0.41; Zn 64: -2.75 -0.66 -0.38; O 134: 0.97 -2.53 -1.09; Ga 55: 1.40 -2.60 0.71; Zn 62: -0.59 -1.31 2.73; O 86: 3.01 1.38 0.08; O 112: 0.09 -2.87 1.94; Zn 66: -0.68 2.27 2.54; O 76: 2.67 -0.61 -2.18; Ga 44: -0.73 -3.03 -1.66; O 77: -2.41 -0.79 2.57; In 30: 2.67 2.35 -1.71", "O": "atom 83", "is": "the most changed O within 4 Å", "neighbours_(and_how_many_O_each_metal_has)": "Ga at 1.86 Å (4 O), Ga at 1.94 Å (5 O), Zn at 2.05 Å (5 O), In at 2.36 Å (6 O)", "from_the_defect_Å": 2.26, "in_the_perfect_film": "Ga at 1.85 Å (5 O), Ga at 2.04 Å (5 O), Zn at 2.05 Å (5 O), In at 2.15 Å (6 O)", "moved_from_there_Å": 0.32, "initial-state_shift_in_r²SCAN_eV": 0.51, "of_which_the_change_from_the_perfect_film_eV": 0.43, "absorption_in_the_perfect_film": {"cross-section_in_Mb_at_every_0.5_eV_from_528_eV": {"r²SCAN, whole hole": "0.00 0.00 0.00 0.00 0.00 0.00 0.01 0.03 0.09 0.20 0.35 0.52 0.75 1.01 1.19 1.09 0.74 0.60 0.72 0.87 0.86 0.83 0.88 0.95 1.01 0.93 0.72 0.51 0.41 0.39 0.36 0.37 0.38 0.34 0.30 0.29 0.28 0.28 0.28 0.26 0.25", "r²SCAN, half a hole": "0.00 0.00 0.00 0.00 0.00 0.01 0.03 0.07 0.13 0.20 0.28 0.41 0.60 0.89 1.20 1.08 0.74 0.70 0.86 0.94 0.90 0.91 1.02 1.14 1.28 1.24 1.01 0.77 0.63 0.53 0.50 0.52 0.49 0.42 0.38 0.36 0.35 0.34 0.32 0.30 0.29", "LAK, whole hole": "0.00 0.00 0.00 0.00 0.00 0.00 0.01 0.04 0.10 0.21 0.36 0.51 0.73 0.96 1.14 1.07 0.73 0.57 0.67 0.82 0.83 0.79 0.84 0.91 0.97 0.91 0.71 0.51 0.40 0.37 0.35 0.37 0.38 0.35 0.31 0.29 0.28 0.28 0.27 0.25 0.25"}, "peaks_in_eV_(and_Mb)": {"r²SCAN, whole hole": "535.1 (1.20), 537.7 (0.88), 540.0 (1.01)", "r²SCAN, half a hole": "535.1 (1.23), 537.5 (0.94), 540.2 (1.29)", "LAK, whole hole": "535.1 (1.16), 537.7 (0.84), 540.1 (0.97)"}, "edge_eV": {"r²SCAN, whole hole": 532.67, "r²SCAN, half a hole": 532.84, "LAK, whole hole": 532.64}, "mean_energy_eV": {"r²SCAN, whole hole": 538.82, "r²SCAN, half a hole": 539.26, "LAK, whole hole": 538.84}}, "absorption_with_the_defect": {"cross-section_in_Mb_at_every_0.5_eV_from_528_eV": {"r²SCAN, whole hole": "0.00 0.00 0.00 0.00 0.00 0.00 0.01 0.04 0.14 0.30 0.49 0.68 0.87 1.05 1.16 0.99 0.69 0.66 0.74 0.79 0.79 0.73 0.73 0.79 0.80 0.73 0.66 0.57 0.46 0.40 0.39 0.38 0.36 0.34 0.33 0.33 0.33 0.32 0.34 0.36 0.37", "r²SCAN, half a hole": "0.00 0.00 0.00 0.00 0.00 0.01 0.03 0.09 0.19 0.30 0.41 0.54 0.71 0.98 1.22 1.04 0.80 0.79 0.87 0.91 0.85 0.83 0.89 0.99 0.98 0.93 0.88 0.75 0.62 0.56 0.53 0.49 0.46 0.42 0.40 0.39 0.38 0.40 0.40 0.42 0.44", "LAK, whole hole": "0.00 0.00 0.00 0.00 0.00 0.00 0.02 0.06 0.17 0.33 0.50 0.68 0.85 0.99 1.09 0.96 0.69 0.65 0.70 0.75 0.76 0.70 0.69 0.74 0.76 0.70 0.65 0.56 0.44 0.39 0.38 0.38 0.37 0.36 0.33 0.32 0.31 0.32 0.34 0.35 0.36"}, "peaks_in_eV_(and_Mb)": {"r²SCAN, whole hole": "535.0 (1.16), 537.7 (0.80), 539.8 (0.81)", "r²SCAN, half a hole": "535.0 (1.22), 537.4 (0.91), 539.7 (1.00)", "LAK, whole hole": "535.0 (1.10), 537.8 (0.77), 539.8 (0.76)"}, "edge_eV": {"r²SCAN, whole hole": 532.35, "r²SCAN, half a hole": 532.27, "LAK, whole hole": 532.25}, "mean_energy_eV": {"r²SCAN, whole hole": 538.82, "r²SCAN, half a hole": 539.18, "LAK, whole hole": 538.79}}, "change_from_the_perfect_film_eV": {"edge": {"r²SCAN, whole hole": -0.32, "r²SCAN, half a hole": -0.57, "LAK, whole hole": -0.38}, "mean energy": {"r²SCAN, whole hole": -0.01, "r²SCAN, half a hole": -0.08, "LAK, whole hole": -0.05}}, "run_times": ["r²SCAN ground state, with core levels and field gradients, in VASP, 2 runs (173 to 174 atoms): 548 to 900 s each on 16 vCPUs (AMD EPYC).", "r²SCAN single point with a core hole, and its absorption at that density, in VASP, 2 runs (173 to 174 atoms): 2,322 to 2,824 s each on 16 vCPUs (AMD EPYC, Intel Xeon).", "r²SCAN single point with half a core hole, and its absorption at that density, in VASP, 2 runs (173 to 174 atoms): 2,199 to 2,788 s each on 16 vCPUs (AMD EPYC).", "LAK single point with a core hole, and its absorption at that density, in VASP, 2 runs (173 to 174 atoms): 1,547 to 3,374 s each on 16 vCPUs (AMD EPYC).", "LAK ground state, with core levels and field gradients, in VASP, 2 runs (173 to 174 atoms): 793 to 959 s each on 16 vCPUs (AMD EPYC)."]}